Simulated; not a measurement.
{"formula": "Sb3TeAt7", "space_group": "P3m1", "property": "electric field gradients and quadrupole couplings", "method": {"name": "r²SCAN+rVV10", "program": "dft", "known_error": "In our tests on 74 crystals, 83 quadrupole couplings of various elements lay typically 10% from the measured ones, and within 25% four times in five, though small ones can be far off."}, "notes": ["The gradients are for atoms at rest. Vzz is the tensor's principal value of largest size. A coupling is the size of eQVzz/h, for the isotope's tabulated quadrupole moment Q (Stone, IAEA, INDC(NDS)-0833, 2021). A site's number counts its element's sites in the structure's order.", "Spin–orbit coupling is left out, which can move the gradients at and beside Sb, Te and At. In our tests it moved some heavy elements' by next to nothing, and Bi's in Bi₂Se₃ by over half.", "We haven't compared a gradient at At1, At2 and At3 with measurement, so the known error doesn't cover it.", "The remaining notes are on the crystal's structure and ground state.", "Nearly all the compounds of At from which the hull is built are copies of like elements' compounds, so a missing competing phase is likelier than usual.", "Spin–orbit coupling, left out unless a result names it, is strong in At. In our r²SCAN tests it raised four astatides' formation energies by 0.2 eV per At atom, lowered KAtF₄'s by as much, and narrowed the astatides' gaps by up to 0.9 eV.", "The ground state's two gaps alone don't show whether spin–orbit coupling has inverted the bands.", "Without spin–orbit coupling, a narrow gap in r²SCAN+rVV10 of a compound of Sb, Te, Hg or Tl can be too wide as well as too narrow.", "With spin–orbit coupling a gap in r²SCAN+rVV10 is usually too narrow, unless the bands are inverted, so it needn't be nearer the real one than the gap without."], "structure": {"cell": {"a": 8.693, "c": 7.004}, "sites": [["Sb", "3d", 0.1609, 0.8391, 0], ["Te", "1a", 0, 0, 0.244], ["At", "1b", "1/3", "2/3", 0.7152], ["At", "3d", 0.505, 0.495, 0.2546], ["At", "3d", 0.8313, 0.1687, 0.7295]], "relaxed_in": "r²SCAN+rVV10", "starting_structure": "a guess, made by putting other elements into another crystal's structure, with its cell estimated from like compounds, by learned potentials and a fit to DFT's volumes"}, "values": {"sites": {"Sb": {"Vzz_1e21_V_per_m2": -8.25, "asymmetry": 0.05, "Vzz_axis": "along its bonds to At and Te", "isotope": "121Sb", "quadrupole_coupling_size_MHz": 108, "highest_NQR_line_MHz": 32.5}, "Te": {"Vzz_1e21_V_per_m2": -3.32, "asymmetry": 0.0}, "At1": {"Vzz_1e21_V_per_m2": 12.6, "asymmetry": 0.0}, "At2": {"Vzz_1e21_V_per_m2": -103, "asymmetry": 0.07}, "At3": {"Vzz_1e21_V_per_m2": -104, "asymmetry": 0.38}}}, "ground_state": {"method": "r²SCAN+rVV10", "program": "dft", "energy_above_hull_meV_per_atom": 5, "magnetic_order": "none"}, "notes_on_the_results": {"notes": ["Among the atoms of Sb, Vzz lies along 3 different directions.", "By Löwdin's projections, Sb's p orbital along the axis of Vzz holds 0.91 electrons, and the two across it 0.85 each on average. These counts move charge from anions to cations, so they compare only between sites with like neighbours, and to about 0.03 electron. In our tests an imbalance of under 0.2 electron followed the gradient poorly."]}, "run_times": {"this_property": ["r²SCAN+rVV10 single point with electric field gradients (11 atoms, 150 k-points): 82 s on 4 vCPUs (Intel Xeon).", "r²SCAN+rVV10 single point (11 atoms, 150 k-points): 1.9 min on 4 vCPUs (Intel Xeon).", "Together these used 13 vCPU-minutes."]}}